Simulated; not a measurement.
{"formula": "Ba2CeCdS5", "space_group": "Cmc2_1", "property": "relaxed structure and formation energy", "method": {"name": "r²SCAN+rVV10", "program": "dft", "known_error": "On compounds with a large volume per atom in our tests, it missed measured formation enthalpies by 0.06 eV per atom and volumes by 1.7% on average. Its competing phases and elements may have used any of our builds. Put on one zero, their energies agreed within 0.13 meV per atom in nine of ten, but about one magnetic run in fifty ended in another state."}, "notes": ["The hull is built from a list of measured and predicted phases of these elements, in the same method. Most of those were relaxed by a learned potential and then loosely by DFT, which in a few left the potential's cell as it was.", "A label such as Ba1 counts that element's sites, in the structure's order.", "The formation energy is relative to bcc Ba, fcc Ce, hcp Cd and orthorhombic S₈.", "Our list of phases has no other structure of this formula, so none was compared.", "r²SCAN leaves the 4f electron of trivalent Ce at the Fermi level, which can make an insulator a metal. A partly filled 4f shell has several states in r²SCAN, and a calculation can end in one that is up to 0.1 eV per atom above the lowest."], "caution": "Some of these results are doubtful; see the notes after them.", "structure": {"cell": {"a": 4.214, "b": 17.79, "c": 12.829}, "sites": [["Ba", "4a", 0, 0.1086, 0], ["Ba", "4a", 0, 0.1278, 0.3772], ["Ce", "4a", 0, 0.2086, 0.6738], ["Cd", "4a", 0, 0.4596, 0.2336], ["S", "4a", 0, 0.0568, 0.6294], ["S", "4a", 0, 0.2866, 0.0357], ["S", "4a", 0, 0.3082, 0.3135], ["S", "4a", 0, 0.3575, 0.6849], ["S", "4a", 0, 0.4959, 0.914]], "relaxed_in": "r²SCAN+rVV10", "before_relaxation": {"source": "a calculated one from the Alexandria database", "space_group": "Cmc2_1", "cell": {"a": 4.242, "b": 18.15, "c": 12.972}, "sites": [["Ba", "4a", 0, 0.1086, 0], ["Ba", "4a", 0, 0.127, 0.3731], ["Ce", "4a", 0, 0.2093, 0.6692], ["Cd", "4a", 0, 0.452, 0.2338], ["S", "4a", 0, 0.059, 0.6267], ["S", "4a", 0, 0.2859, 0.0323], ["S", "4a", 0, 0.3062, 0.3082], ["S", "4a", 0, 0.3554, 0.6819], ["S", "4a", 0, 0.497, 0.9102]]}}, "values": {"formation_energy_eV_per_atom": -1.984, "energy_above_hull_meV_per_atom": 6, "cohesive_energy_eV_per_atom": 4.82, "band_gap_eV": 1.04, "gap_is_direct": true, "least_direct_gap_eV": 1.04, "density_g_per_cm3": 4.75, "volume_Å3_per_atom": 26.72, "magnetic_order": "none", "dimensions_of_bonding": 3, "is_polar": true, "nearest_neighbours_Å": {"Cd–S": 2.45, "Ce–S": 2.65, "Ba–S": 3.08}, "neighbours": {"Ba1": "8 S at 3.11 to 3.51 Å", "Ba2": "8 S at 3.08 to 3.47 Å", "Ce": "6 S at 2.65 to 2.78 Å [CeS₆ octahedron, angles 81 to 100°]", "Cd": "5 S (3 at 2.45 to 2.51, 1 at 2.88 and 1 at 3.31 Å) [distorted CdS₅ trigonal bipyramid]", "S1": "2 Cd at 2.51 Å, 1 Ce at 2.76 Å and 2 Ba at 3.38 and 3.47 Å", "S2": "2 Ce at 2.75 Å (100° apart) and 3 Ba (1 at 3.20 and 2 at 3.30 Å)", "S3": "2 Ce at 2.78 Å, 1 Cd at 2.88 Å and 3 Ba (1 at 3.31 and 2 at 3.51 Å)", "S4": "1 Ce at 2.65 Å, 4 Ba (2 at 3.23 and 2 at 3.26 Å) and 1 Cd at 3.31 Å", "S5": "1 Cd at 2.45 Å and 4 Ba (2 at 3.08 and 2 at 3.11 Å)"}, "shortest_distances_of_other_pairs_Å": {"Ce–Cd": 3.74}, "lowest_mixture_of_other_formulas": [{"formula": "Ba2CdS3", "space_group": "Pnma", "share_of_atoms": 0.5, "formation_energy_eV_per_atom": -1.934, "structure_is_from": "the Materials Project"}, {"formula": "BaCe2S5", "space_group": "P2_1/c", "share_of_atoms": 0.444, "formation_energy_eV_per_atom": -2.202, "structure_is_by_analogy": true}, {"formula": "CdS", "space_group": "P6_3mc", "share_of_atoms": 0.056, "formation_energy_eV_per_atom": -0.786, "structure_is_from": "the Materials Project"}], "energy_above_that_mixture_meV_per_atom": 6}, "notes_on_the_results": {"notes": ["DFT reaches this structure both by itself and after a learned potential has taken the relaxation's first steps. No distortion of lower symmetry was looked for, except any that an order of spins or orbitals brings, so the crystal may be unstable against one.", "Through its 8 S, Ba1 shares faces with 3 Ba, edges with 3 Ba, 3 Ce and 4 Cd, and corners with 4 Ba and 3 Ce. Through its 8 S, Ba2 shares faces with 3 Ba and 1 Ce, edges with 3 Ba, 2 Ce and 2 Cd, and corners with 4 Ba, 2 Ce and 3 Cd. Through its 6 S, Ce shares a face with 1 Ba, edges with 5 Ba, 2 Ce and 2 Cd, and corners with 5 Ba and 1 Cd. Through its 5 S, Cd shares edges with 6 Ba and 2 Ce, and corners with 3 Ba, 1 Ce and 2 Cd (Cd–S–Cd 114°).", "No moments survive from a start with parallel spins.", "The band gap is direct, at Γ. The conduction bands are as low at the zone-boundary point k = (0, 1, 0), to within 0.01 eV. Here k is in the reciprocal axes of the conventional cell.", "At its size, the gap in r²SCAN+rVV10 is typically 20 to 40% too narrow, by our tests, and can be under half the real one.", "Its Ce comes out tetravalent, with no moment, which is doubtful in a compound without N, O, F or Cl: in our tests Ce was trivalent in all 30 such compounds that had a gap and a measured structure, though most of their formulas ask for that. So the real crystal, if it exists, may have moments on Ce, and then a narrower gap or none, whatever the method's usual error."]}, "run_times": {"relaxation_and_ground_state": ["The learned potential PET-MAD, first guess at the structure, which DFT may not use (18 atoms): 15 s on 4 vCPUs (AMD EPYC).", "r²SCAN+rVV10 single point, 2 runs (18 atoms, 20 k-points, spin-polarised): 52 to 55 s each on 4 vCPUs (Intel Xeon).", "r²SCAN+rVV10 single point (18 atoms, 96 k-points): 10 s on 16 vCPUs (AMD EPYC).", "r²SCAN+rVV10 relaxation, 2 runs (18 atoms): 18 s (20 k-points, 6 steps) and 53 s (81 k-points, 10 steps) on 16 vCPUs (Intel Xeon).", "r²SCAN+rVV10 single point with band energies, 2 runs (18 atoms, 24 k-points): 19 s (bands at 48 k-points) and 30 s (bands at 18 k-points) on 16 vCPUs (Intel Xeon).", "Together these used 43 vCPU-minutes."]}}